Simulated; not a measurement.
{"formula": "Ti3Te4", "space_group": "P6_3/m", "property": "magnetic ordering temperature, exchange couplings and magnons", "method": {"name": "r²SCAN linear response, with a classical Monte Carlo", "program": "The DFT code and UppASD 6.0.2"}, "notes": ["The spins are turned slightly, with all the electrons free to relax, and the energy is mapped on E = −Σ J e·e over pairs of unit vectors, so a positive J favours parallel spins.", "The model leaves out anisotropy, which can hold a collinear order against a small gain.", "The Curie–Weiss temperature is much rougher than an ordering temperature, and can have the wrong sign where couplings compete.", "A coupling's neighbours are the number of such pairs that an atom of its first site has, on average.", "The values leave out spin–orbit coupling."], "caution": "Some of these results are doubtful; see the notes after them.", "structure": {"cell": {"a": 10.523, "c": 3.869}, "sites": [["Ti", "6h", 0.4909, 0.1227, 0.25], ["Te", "2c", "1/3", "2/3", 0.25], ["Te", "6h", 0.3419, 0.2915, 0.25]], "relaxed_in": "r²SCAN+rVV10", "starting_structure": "a guess, made by putting other elements into another crystal's structure, and relaxing or resizing it with learned potentials"}, "values": {"curie_temperature_K": null, "mean_field_temperature_K": null, "curie_weiss_temperature_K": -32, "model_keeps_the_order": false, "magnon_bandwidth_meV": null, "mean_spins_with_what_they_induce_μB": {"Ti": 0.8}, "chief_couplings": [{"pair": "Ti–Ti", "distance_Å": 3.31, "neighbours": 0.667, "spins": "parallel", "J_meV": 44.7}, {"pair": "Ti–Ti", "distance_Å": 3.31, "neighbours": 1.33, "spins": "parallel", "J_meV": 24.3}, {"pair": "Ti–Ti", "distance_Å": 3.56, "neighbours": 1.33, "spins": "half opposed", "J_meV": -7.9}, {"pair": "Ti–Ti", "distance_Å": 3.56, "neighbours": 0.667, "spins": "opposed", "J_meV": -4.1}, {"pair": "Ti–Ti", "distance_Å": 3.87, "neighbours": 1.33, "spins": "parallel", "J_meV": -13.8}, {"pair": "Ti–Ti", "distance_Å": 3.87, "neighbours": 0.667, "spins": "parallel", "J_meV": -9.5}, {"pair": "Ti–Ti", "distance_Å": 5.04, "neighbours": 2.67, "spins": "half opposed", "J_meV": -4.8}, {"pair": "Ti–Ti", "distance_Å": 5.04, "neighbours": 1.33, "spins": "opposed", "J_meV": -3.1}, {"pair": "Ti–Ti", "distance_Å": 5.26, "neighbours": 1.33, "spins": "parallel", "J_meV": 3.5}, {"pair": "Ti–Ti", "distance_Å": 5.26, "neighbours": 1.33, "spins": "opposed", "J_meV": -1.8}, {"pair": "Ti–Ti", "distance_Å": 5.26, "neighbours": 1.33, "spins": "opposed", "J_meV": -0.6}, {"pair": "Ti–Ti", "distance_Å": 7.31, "neighbours": 1.33, "spins": "half opposed", "J_meV": -4.5}, {"pair": "Ti–Ti", "distance_Å": 7.31, "neighbours": 0.667, "spins": "opposed", "J_meV": -0.5}, {"pair": "Ti–Ti", "distance_Å": 8.27, "neighbours": 1.33, "spins": "opposed", "J_meV": -3.7}, {"pair": "Ti–Ti", "distance_Å": 8.27, "neighbours": 2.67, "spins": "half opposed", "J_meV": -1.8}, {"pair": "Ti–Ti", "distance_Å": 8.27, "neighbours": 4, "spins": "67% opposed", "J_meV": -0.1}]}, "ground_state": {"method": "r²SCAN+rVV10", "program": "dft", "energy_above_hull_meV_per_atom": 12, "magnetic_order": "ferrimagnetic", "kind_of_order_is_decided_in_this_method": false}, "notes_on_the_results": {"notes": ["In this calculation it is a metal.", "All of one atom's couplings add up to: Ti +49.4 meV. In such a sum each counts as positive where it favours this order. The model fades them out between 12 and 24 Å, and each sum is of the faded ones, though the chief couplings are given whole. Pairs that the crystal's symmetry relates have different couplings in this order, which no Heisenberg model on a rigid lattice would give. One cause may be that the order strains the cell, so that the pairs' lengths differ from those listed by up to 0.03 Å. The couplings are therefore averaged, and then add up to: Ti +43.1 meV. In the model, parallel spins lie 26 meV per spin above this order, with the structure held.", "Cooled in UppASD, the model ends in a spiral or canted state, 11 meV per spin below this order. That gain is 32.9% of the cooled state's energy. In that state the Ti–Ti pairs at 3.31 Å that are parallel in this order have a mean cosine of +0.62, and the Ti–Ti pairs at 3.87 Å that are parallel in this order have a mean cosine of −0.22. That is for the averaged couplings. With those that were calculated, a small turn lowers this order's energy markedly, so a canted state or another order may lie lower.", "In a classical Monte Carlo (UppASD) the cooled state orders at 61 K, against 249 K in mean field. Since that state isn't the collinear order that was calculated, neither of its temperatures is given as a value. Couplings from small turns may not hold so far from the calculated order, so they suggest only that turning some spins would lower it. Moments this small change their size as they turn, which the model leaves out, so the temperatures may be wrong by a factor of two or more. In a ferrimagnet the Curie–Weiss temperature describes only the susceptibility far above the transition, and says little about the transition itself.", "The response is on a k-mesh of 325 points, with a smearing of 0.1 eV.", "A metal's distant couplings converge slowly. In our test on 142 metals of up to 16 atoms, by the force theorem, a k-mesh 1.5 times as fine, with the couplings faded out by 36 Å, changed the mean-field temperature by a median 1%. It changed those stiffnesses and magnon speeds that we would give as values by a median 3%, and one in ten by over 14%, and it reversed the order's stability against small turns in 9 of the metals.", "The remaining notes are on the crystal's structure and ground state.", "The crystal lies 12 meV per atom above another structure of this formula, one from the Materials Project in space group C2/m.", "The magnetic order is undecided, since the lowest states are too close to rank with confidence. Only some starts reach its moments, and DFT often gives such a metal moments that the real one lacks, so this one's may not be real.", "In its magnetic order, a distortion strains the crystal by up to 0.5% and shifts atoms by up to 0.02 Å, which is averaged out in the structure that is given."]}, "run_times": {"this_property": ["r²SCAN single point (14 atoms, 40 k-points, spin-polarised, light settings): 27 s on 4 vCPUs (AMD EPYC).", "r²SCAN single point with exchange couplings (14 atoms, 325 k-points, spin-polarised): 16 min on 16 vCPUs (Intel Xeon).", "UppASD, classical Heisenberg Monte Carlo temperature scan with the model's ground state (6 spins and 2,826 couplings per cell, supercells of some thousands of spins): 9.7 min on 2 vCPUs (AMD EPYC).", "Together these used 4.5 vCPU-hours."]}}